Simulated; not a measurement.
{"formula": "GaIrS3", "space_group": "P2_1/m", "property": "orbital make-up of the electronic states", "method": {"name": "r²SCAN+rVV10, with Löwdin's projections of the states", "program": "our DFT code", "known_error": "In our tests on 61 crystals, our DFT code and VASP agreed within 0.05 eV on a centre and 1 point on a share nine times in ten, but another choice of orbitals often changes a share by 10 to 60% of itself, and typically moves a centre by 0.1 eV, or by 0.3 for an early metal's d and 0.7 for a metal's p."}, "notes": ["Our DFT code projects the states on free atoms' orbitals, made orthogonal by Löwdin's method, and our own script averages over energy, so counts and shares are approximate.", "A shell's centre is the mean energy of the middle 80% of its filled states, over all its element's atoms, and its marks are the means around their 10% and 90% points. Its count includes its share of the bonds, so a formally empty shell has one too.", "Energies are from the valence-band top, and states are counted down to −12 eV, or −17 for Ga 4s, Ga 4p and S 3p. A shell may have gaps between its marks, so its centre is a mean and needn't be a level. Weight in a distant band can pull a mark far out, and the centre too.", "The shares of the highest filled and the lowest empty state are means over any states that are degenerate with them. Those within 0.3 eV can differ, since a flatter band nearby can outweigh that state.", "The rest of the states lies in shells that aren't named, such as most elements' outer s, or in no orbital, as between the atoms. Most metals' empty p shells aren't projected on, so their neighbours' counts and shares take in part of that weight.", "These states are calculated without spin–orbit coupling, which would split Ir 5d.", "The remaining notes are on the crystal's structure and ground state.", "The gap in r²SCAN+rVV10 is typically 20 to 30% too narrow, by our tests."], "structure": {"cell": {"a": 6.079, "b": 3.608, "c": 9.215, "beta": 97.86}, "sites": [["Ga", "2e", 0.0214, 0.25, 0.2552], ["Ir", "2e", 0.4586, 0.25, 0.8302], ["S", "2e", 0.146, 0.25, 0.6498], ["S", "2e", 0.3902, 0.25, 0.2928], ["S", "2e", 0.7091, 0.25, 0.0559]], "relaxed_in": "r²SCAN+rVV10", "starting_structure": "a calculated one from the Alexandria database"}, "values": {"filled_shells": {"Ga 4s": {"electrons_per_atom": 1.0, "centre_eV": -7.65, "lower_mark_eV": -14.4, "upper_mark_eV": -2.5}, "Ga 4p": {"electrons_per_atom": 1.6, "centre_eV": null, "lower_mark_eV": null, "upper_mark_eV": -1.7}, "Ir 5d": {"electrons_per_atom": 7.6, "centre_eV": -2.81, "lower_mark_eV": -5.8, "upper_mark_eV": -0.7}, "S 3p": {"electrons_per_atom": 4.5, "centre_eV": -3.88, "lower_mark_eV": -6.7, "upper_mark_eV": -1.1}}, "shares_within_0.3_eV_of_the_valence_band_top_percent": {"Ir 5d": 47, "S 3p": 46, "Ga 4p": 2, "the rest": 4}, "shares_within_0.3_eV_of_the_conduction_band_bottom_percent": {"S 3p": 30, "Ir 5d": 28, "Ga 4s": 15, "Ga 4p": 11, "the rest": 17}, "shares_of_the_highest_filled_state_percent": {"S 3p": 48, "Ir 5d": 46, "Ga 4p": 3, "Ga 4s": 1, "the rest": 3}, "shares_of_the_lowest_empty_state_percent": {"S 3p": 34, "Ga 4s": 24, "Ir 5d": 18, "Ga 4p": 7, "the rest": 17}}, "ground_state": {"method": "r²SCAN+rVV10", "program": "our DFT code", "energy_above_hull_meV_per_atom": 90, "magnetic_order": "none"}, "notes_on_the_results": {"notes": ["Part of Ga 4p lies far down, among the s bands, which pull its lower mark down to −14.2 eV, and can pull its centre too, which comes out at −7.18 eV, so neither is given as a value."]}, "run_times": {"this_property": ["Our DFT code, r²SCAN+rVV10 single point with density of states (10 atoms, 84 k-points, 810-point k-mesh for the density of states): 23 s on 16 vCPUs (AMD EPYC)."]}}